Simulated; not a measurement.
{"formula": "Ba5Sr2MgZn2", "space_group": "P4/mbm", "property": "orbital make-up of the electronic states", "method": {"name": "r²SCAN, with Löwdin's projections of the states", "program": "our DFT code", "known_error": "In our tests on 61 crystals, our DFT code and VASP agreed within 0.05 eV on a centre and 1 point on a share nine times in ten, but another choice of orbitals often changes a share by 10 to 60% of itself, and typically moves a centre by 0.1 eV, or by 0.3 for an early metal's d and 0.7 for a metal's p."}, "notes": ["Our DFT code projects the states on free atoms' orbitals, made orthogonal by Löwdin's method, and our own script averages over energy, so counts and shares are approximate."], "caution": "The crystal's structure or ground state is in some doubt; see the notes after the results.", "structure": {"cell": {"a": 14.569, "c": 4.462}, "sites": [["Ba", "2c", 0, 0.5, 0.5], ["Ba", "8j", 0.0552, 0.2053, 0.5], ["Sr", "4g", 0.1885, 0.6885, 0], ["Mg", "2a", 0, 0, 0], ["Zn", "4g", 0.3668, 0.8668, 0]], "relaxed_in": "r²SCAN", "starting_structure": "a calculated one from the Alexandria database"}, "values": {"filled_shells": null, "shares_at_the_fermi_level_percent": null}, "ground_state": {"method": "r²SCAN", "program": "our DFT code", "energy_above_hull_meV_per_atom": 32, "magnetic_order": "antiferromagnetic"}, "notes_on_the_results": {"notes": ["A run for this analysis departs from the ground state's: a moment differs by 0.36 μB. So one of the two isn't converged, or they are in different states. For that reason its figures, which follow, don't count as the crystal's values. Filled states per atom, of the shells that this analysis covers, with their centre, and in brackets their mean energies around the 10% and the 90% mark: Ba 5p, 6.0 electrons at −14.45 eV (−14.60 to −14.31); Zn 3d, 10.0 electrons at −7.35 eV (−7.40 to −7.30). Energies are from the Fermi level, and states are counted down to −17 eV. A shell may have gaps between its marks, and a little weight in a distant band can pull either one far out.", "A run for this analysis departs from the ground state's: a moment differs by 0.36 μB. So one of the two isn't converged, or they are in different states. For that reason its figures, which follow, don't count as the crystal's values. States at the Fermi level, per eV and per atom of each element: Ba 5d 0.942, Sr 4d 0.663 and Zn 3d 0.004. So the states there are 57% Ba 5d, 16% Sr 4d and 27% in other orbitals. The d shells of Ba and Sr are wide enough to take in part of their neighbours' states, so their shares can be too high. All the states, of both spins, per eV and atom: 0.829 at the Fermi level. Below it they average 0.856 over 0.3 eV and 0.781 over 1.5 eV, and above it 1.157 and 1.245. Within 1.5 eV of the Fermi level, and averaged over about 0.1 eV, that density is highest (1.56) at the upper end of that range. It is lowest (0.46) at −0.65 eV.", "The remaining notes are on the crystal's structure and ground state.", "Only some starts reach its moments, and DFT often gives such a metal moments that the real one lacks, so this one's may not be real.", "In its magnetic order, a distortion strains the crystal by up to 1.0% and shifts atoms by up to 0.05 Å, which is averaged out in the structure that is given."]}, "run_times": {"this_property": ["Our DFT code, r²SCAN single point with density of states, 2 runs (20 atoms, 72 k-points, 375-point k-mesh for the density of states, spin-polarised): 48 to 68 min each on 16 vCPUs (Intel Xeon).", "Our DFT code, r²SCAN single point with density of states, 2 runs (20 atoms, 192 k-points, 375-point k-mesh for the density of states, spin-polarised): 65 to 88 min each on 32 vCPUs (Intel Xeon).", "Together these used 112 vCPU-hours.", "Of these, the runs added for the analysis of the shells (methods run: r²SCAN) used 53 vCPU-hours.", "Of these, the runs added for the analysis of the Fermi level (methods run: r²SCAN) used 60 vCPU-hours.", "A calculation may also rest on runs that weren't added for it."]}}